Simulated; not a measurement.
{"formula": "CaZn3", "space_group": "Cmcm", "property": "optical response and colour of a metal", "method": {"name": "r²SCAN", "program": "dft", "known_error": "In our tests on 21 metals, its reflectance near 633 nm missed the measured one by 4 percentage points in the median, but by 19 to 28 in copper, TiN and AuAl₂, and in an earlier test by 38 in VN."}, "notes": ["The spectrum is that of independent particles, without local fields or spin–orbit coupling. The free electrons' damping isn't calculated, but taken as 0.1 eV. The transitions between bands are smeared by 0.1 eV, and their lifetimes, which would smooth peaks and dips, are left out.", "A reflectance is a flat surface's at normal incidence, and the colour is that of its mirror reflection in daylight. They and ε are means over polarisations. The film is free-standing and has that mean ε, and the sunlight is AM1.5G. The sphere is far smaller than the wavelength, and a value for a range is a mean over photon energy. The dip is the lowest clear local minimum from 390 to 750 nm, and its place is only rough.", "The lowest plasmon is taken as the first energy at which ε₁ rises through zero with an ε₂ under 2, or under 5 if that zero is sharp. The strongest peak of energy loss can lie far higher. Over 8 eV ε₁ often grazes zero, so the plasmon can be many eV wide, and another zero could have counted. Its energy hasn't been tested against measurement."], "structure": {"cell": {"a": 4.379, "b": 10.005, "c": 6.835}, "sites": [["Ca", "4c", 0, 0.0784, 0.25], ["Zn", "4c", 0, 0.7847, 0.25], ["Zn", "8f", 0, 0.3691, 0.0623]], "relaxed_in": "r²SCAN", "starting_structure": "a calculated one from the Alexandria database"}, "values": {"unscreened_plasma_energy_of_free_electrons_eV": 5.43, "least_unscreened_plasma_energy_over_polarisations_eV": 4.53, "polarisation_of_plasmon_and_onset": "along c", "lowest_plasmon_eV": 11.22, "interband_onset_eV": null, "reflectance_percent": {"450 nm": 60, "550 nm": 61, "633 nm": 62, "650 nm": 62}, "permittivity_at_633_nm": {"ε1": -7.0, "ε2": 20}, "dip_in_reflectance": {"wavelength_nm": 500, "reflectance_percent": 58}, "interband_ε2": {"0.5 eV": 60, "0.75 eV": 58, "1 eV": 31, "1.25 eV": 18, "1.5 eV": 19, "2 eV": 20, "3 eV": 13, "5 eV": 3.7}, "plasmonic_quality_−ε1/ε2_at_633_nm": 0.34, "colour_CIELAB": {"L*": 82, "a*": 1, "b*": 1, "C*": 2}, "sunlight_absorbed_by_an_opaque_piece_percent": 33, "daylight_through_a_10_nm_film_percent": 23, "width_of_hyperbolic_range_eV": 0.0, "absorption_of_a_small_sphere_in_water_um2_per_um3": {"400 to 700 nm": 16, "700 to 1350 nm": 4.9}, "mean_interband_ε2_from_800_to_2500_nm": 36}, "ground_state": {"method": "r²SCAN", "program": "dft", "energy_above_hull_meV_per_atom": 28, "magnetic_order": "none"}, "notes_on_the_results": {"notes": ["The free electrons' plasma energy is 5.43 eV (5.0 along a, 4.5 along b and 6.6 along c). The plasmon is given for light polarised along c, where the crystal conducts best. That polarisation's ε₁ first rises through zero at 2.49 eV, but with an ε₂ of 12 that is too damped to count as a plasmon. The lowest zero that is sharp, or has little loss, is the plasmon at 11.22 eV.", "For light polarised along c, the ε₂ of the transitions between bands is already over 1 at 0.3 eV, the lowest energy that is looked at, so no onset is given. A clear window, in which it stays under 1 just above the plasmon, is looked for only where the plasmon lies under 5 eV.", "At 633 nm, depending on the polarisation, it reflects 65% along a, 61% along b and 59% along c, a contrast of 6 points.", "The absorption of a small sphere of it in water has no strong, clear peak between 0.5 and 5 eV, but rises to 145 μm² per μm³ by 5 eV. The sphere's plasmon needs ε₁ near −3.5 and a small ε₂.", "From 1.56 eV to 1.73 eV, ε₁ is negative for one polarisation and positive for another, and that is the widest of several such stretches. But to count as hyperbolic it has to be larger in size than ε₂ in both, and no such range is 0.05 eV wide. Within that stretch it comes nearest at 1.64 eV, where ε is 4.1 + 23i along a, −5.2 + 29i along b and −12 + 12i along c."]}, "run_times": {"this_property": ["r²SCAN single point with independent-particle optics (8 atoms, 480 k-points, 240-point k-mesh for the optics, 102 bands, k·p interpolation between the k-points): 99 s on 4 vCPUs (AMD EPYC)."]}}